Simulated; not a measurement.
{"formula": "MgCdTe2", "space_group": "Pmn2_1", "property": "point defect", "of": {"defect": "Mg on Cd's site"}, "method": {"name": "r²SCAN+rVV10 supercell at one k-point, searched from several starting structures in PBEsol, corrected for its size, and set against HSE06's band edges", "program": "VASP 6.6.1, with our DFT code for the band edges and the permittivity, and pydefect 0.10.1 for the correction"}, "notes": ["Charges from +2 to −2 were calculated, in a supercell of 48 atoms whose images lie 10.9 Å apart. There, at one mean-value k-point, away from Γ, VASP relaxed 14 defect structures with PBEsol, and then, with r²SCAN+rVV10, the best at each charge that the defect held. A relaxation stops, often at its first step in the second functional, once it is predicted to gain under 4 meV more in the first or 8 meV in the second, and that gain is counted. One that runs out of steps may have up to 50 meV left. The size correction (after Kumagai and Oba) uses a static permittivity of 8.4 to 8.8 by axis.", "An electron that might trap itself beside it wasn't sought. Only the nearest neighbours are listed, so longer bonds may be left out.", "The remaining notes are on the crystal's structure and ground state.", "The gap in r²SCAN+rVV10 is typically 20 to 30% too narrow, by our tests.", "With spin–orbit coupling a gap in r²SCAN+rVV10 is usually too narrow, so it needn't be nearer the real one than the gap without."], "caution": "Some of these results are doubtful; see the notes after them.", "values": {"host_band_gap_eV": 2.35, "stable_charges": [0], "transition_levels": [], "formation_energy_with_fermi_level_at_valence_band_top_eV": {"0": -0.01}, "formation_energy_with_fermi_level_in_mid_gap_eV": -0.01, "growth_for_these_energies": {"favours_the_defect": "most", "chemical_potentials_from_elements_at_0_K_eV": {"Mg": -1.02, "Cd": 0.0}, "in_equilibrium_with": ["solid CdTe from the Materials Project", "solid MgTe from the Materials Project"]}}, "structure": {"cell": {"a": 4.587, "b": 7.908, "c": 7.498}, "sites": [["Mg", "2a", 0, 0.0815, 0], ["Cd", "2a", 0, 0.4142, 0.4996], ["Te", "2a", 0, 0.0777, 0.372], ["Te", "2a", 0, 0.4134, 0.8768]], "relaxed_in": "r²SCAN+rVV10", "starting_structure": "a calculated one from the Alexandria database"}, "ground_state": {"method": "r²SCAN+rVV10", "program": "our DFT code", "energy_above_hull_meV_per_atom": 3, "magnetic_order": "none"}, "notes_on_the_results": {"notes": ["Aligned by the mean electrostatic potential, HSE06's valence-band top lies 0.25 eV below r²SCAN+rVV10's, and its conduction-band bottom 0.11 eV above r²SCAN+rVV10's, whose gap is 2.00 eV with the supercell's settings. These values leave out spin–orbit coupling, which narrows the ground state's gap by 0.22 eV. Unless it is said below, a deep level stays put while those edges move, so its depth changes by that edge's shift.", "The defect is neutral at every Fermi level, with no level in the gap.", "At a charge of 0, it has 4 Te at 2.80 Å, where Cd had 4 Te at 2.83 Å.", "These energies put the crystal 3 meV per atom above its competing phases of other formulas, which is within the functional's error, so it is taken as level with them, which narrows the chemical potentials' range or fixes them.", "When neutral it costs about nothing, so it mixes freely with the host.", "Another form of this crystal is 1 meV per atom lower, so this one may be unstable to a distortion that this supercell can't hold."], "on_the_method": {"known_error": "This sort of defect wasn't checked systematically, but donors' levels deeper than 0.1 eV were 0.4 eV from measured ones on average, and anion vacancies' 0.6 eV; formation energies were 0.5 eV off for Schottky and Frenkel pairs, nearly all in halides, and a like calculation of neutral oxygen vacancies was 0.8 eV off."}}, "run_times": {"this_property": ["Our DFT code, r²SCAN single point, 2 runs (8 atoms): 7 s (45 k-points) and 14 s (144 k-points) on 4 vCPUs (AMD EPYC).", "Our DFT code, r²SCAN single point with band energies, 2 runs (8 atoms, 45 k-points): 6 s (bands at 4 k-points) and 11 s (bands at 48 k-points) on 4 vCPUs (AMD EPYC).", "Our DFT code, HSE06 single point with band energies (8 atoms, 45 k-points, bands at 2 k-points): 65 s on 16 vCPUs (AMD EPYC).", "Our DFT code, r²SCAN single point with band energies (8 atoms, 72 k-points, bands at 4 k-points): 13 s on 4 vCPUs (AMD EPYC).", "Our DFT code, r²SCAN DFPT Γ-point phonons, permittivity and Born charges with their ground state (8 atoms, 54 k-points, further k-points of its own for the field's response): 58 s on 16 vCPUs (AMD EPYC).", "pydefect, finite-size charge corrections, 13 runs: 2 to 4 s each on 4 vCPUs (AMD EPYC), summing to 29 s.", "Its runs, timed or not, include those on the perfect crystal, and any on an element, but not those behind its hull of competing phases."]}}